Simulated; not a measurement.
{"formula": "ErV2Al20", "space_group": "Fd-3m", "property": "phonon spectrum", "method": {"name": "harmonic phonons by finite displacements in r²SCAN", "program": "Our DFT code for the forces and phonopy 4.13 for the interpolation, with our own scripts for the force constants and sums", "known_error": "In our tests on crystals that r²SCAN makes metals without moments, the entropy at 298 K was typically 2% from the measured one and at worst 13% too low (13 crystals), the highest optical frequency at Γ, without any longitudinal shift, typically 4% and at worst 14% (14), and the zone's boundary wasn't tested."}, "notes": ["The force constants are from frozen waves at 3 distinct wavevectors, on a superlattice that is at least 20 Å across.", "The electrons are smeared by 0.15 eV, which weakens any anomaly that comes from the Fermi surface.", "The sums over the modes are given whether or not the crystal survives to each temperature, and leave out anharmonicity, thermal expansion and the electrons' part.", "The sums also lack the part of the 4f electrons that are held in the core.", "The k-points can move a metal's low modes far: in our tests a denser mesh raised one by half in one metal, and made a large imaginary one real in another.", "An instability that the Fermi surface causes between the calculated wavevectors could be missed, as could a weak one to a uniform strain.", "The Debye temperature is that of a Debye spectrum with the same mean frequency, and can lie far from the usual one, which rests on the sound waves.", "The dispersion's lines are in the reciprocal axes of the conventional cell, and run from Γ up to the wave that doubles the primitive cell. A point with * is interpolated, which is least sure for the lowest branches, and can make a real mode imaginary. Only the lowest and the highest modes are listed, and … stands for the rest.", "Our tests of these vibrations against measurement had no crystal with a partly filled 4f shell in the core.", "The remaining notes are on the crystal's structure and ground state.", "Er is calculated as trivalent, with its 4f electrons held in the core, so their moment and levels are left out. Its PAW file is pslibrary's, regenerated with an added f projector that was set by agreement with VASP."], "values": {"has_imaginary_modes": false, "highest_frequency_cm-1": 442, "optical_frequencies_at_gamma_cm-1": [83, 83, 83, 86, 86, 86, 97, 100, 100, 100, 123, 123, 129, 129, 129, 129, 129, 129, 136, 136, 136, 159, 159, 162, 162, 165, 165, 165, 172, 172, 172, 173, 173, 173, 180, 180, 180, 181, 181, 181, 190, 198, 198, 198, 202, 202, 202, 203, 203, 214, 214, 218, 218, 218, 230, 230, 230, 230, 231, 231, 231, 234, 234, 234, 247, 247, 247, 250, 250, 250, 251, 251, 258, 258, 258, 258, 258, 258, 259, 259, 259, 261, 261, 261, 270, 270, 270, 270, 271, 284, 288, 288, 288, 292, 292, 298, 298, 298, 310, 310, 312, 312, 312, 313, 320, 324, 324, 324, 324, 324, 333, 333, 333, 341, 341, 341, 341, 341, 368, 368, 368, 371, 371, 371, 384, 394, 400, 400, 400, 417, 417, 417, 442, 442, 442], "frequencies_at_zone_boundary_cm-1": {"L": [64, 64, 68, 68, 72, 81, 89, 89, 101, 107, 107, 108, 120, 120, 123, 126, 129, 129, 129, 131, 131, 135, 135, 140, 147, 147, 158, 158, 166, 166, 166, 169, 170, 170, 170, 171, 172, 172, 174, 183, 183, 186, 189, 189, 194, 194, 196, 199, 202, 202, 203, 203, 208, 208, 212, 220, 220, 221, 222, 222, 225, 225, 226, 226, 227, 231, 232, 240, 240, 242, 242, 246, 246, 248, 249, 249, 251, 257, 260, 261, 261, 266, 266, 267, 271, 271, 272, 272, 273, 274, 276, 279, 279, 279, 279, 292, 292, 293, 299, 299, 299, 305, 305, 306, 306, 311, 316, 316, 317, 322, 324, 324, 325, 328, 331, 331, 348, 348, 358, 358, 360, 360, 368, 371, 377, 382, 384, 388, 388, 394, 394, 400, 414, 414, 424, 429, 438, 438], "X": [65, 65, 76, 76, 79, 79, 94, 94, 102, 102, 113, 113, 119, 119, 120, 120, 127, 127, 130, 130, 136, 136, 147, 147, 148, 148, 150, 150, 158, 158, 165, 165, 168, 168, 171, 171, 171, 171, 182, 182, 184, 184, 187, 187, 190, 190, 203, 203, 203, 203, 206, 206, 206, 206, 214, 214, 216, 216, 226, 226, 229, 229, 229, 229, 231, 231, 239, 239, 242, 242, 244, 244, 245, 245, 247, 247, 248, 248, 250, 250, 251, 251, 257, 257, 265, 265, 269, 269, 272, 272, 280, 280, 290, 290, 295, 295, 297, 297, 298, 298, 299, 299, 309, 309, 309, 309, 312, 312, 313, 313, 323, 323, 325, 325, 336, 336, 357, 357, 362, 362, 366, 366, 368, 368, 380, 380, 383, 383, 387, 387, 397, 397, 416, 416, 426, 426, 436, 436]}, "dispersion_cm-1": {"(ζ, 0, 0)": {"ζ = 0": [0, 0, 0, 83, 83, 83, 86, 86, 86, 97, 100, 100, 100, 123, 123, 129, 129, 129, 129, 129, 129, 136, 136, 136, 159, 159, 162, 162, 165, 165, 165, 172, 172, 172, 173, 173, 173, 180, 180, 180, "…", 384, 394, 400, 400, 400, 417, 417, 417, 442, 442, 442], "ζ = 1/2*": [46, 46, 68, 79, 79, 81, 93, 93, 93, 98, 105, 105, 105, 114, 124, 124, 124, 127, 131, 131, 131, "…", 400, 400, 416, 416, 417, 437, 439, 439], "ζ = 1": [65, 65, 76, 76, 79, 79, 94, 94, 102, 102, 113, 113, 119, 119, 120, 120, 127, 127, 130, 130, 136, 136, 147, 147, 148, 148, 150, 150, 158, 158, "…", 387, 387, 397, 397, 416, 416, 426, 426, 436, 436]}, "(ζ, ζ, 0)": {"ζ = 0": [0, 0, 0, 83, 83, 83, 86, 86, 86, 97, 100, 100, 100, 123, 123, 129, 129, 129, 129, 129, 129, 136, 136, 136, 159, 159, 162, 162, 165, 165, 165, 172, 172, 172, 173, 173, 173, 180, 180, 180, "…", 384, 394, 400, 400, 400, 417, 417, 417, 442, 442, 442], "ζ = 1/2*": [57, 59, 73, 76, 80, 83, 84, 98, 99, 102, 106, 108, 114, 116, 122, "…", 416, 420, 433, 437, 438], "ζ = 1": [65, 65, 76, 76, 79, 79, 94, 94, 102, 102, 113, 113, 119, 119, 120, 120, 127, 127, 130, 130, 136, 136, 147, 147, 148, 148, 150, 150, 158, 158, "…", 387, 387, 397, 397, 416, 416, 426, 426, 436, 436]}, "(ζ, ζ, ζ)": {"ζ = 0": [0, 0, 0, 83, 83, 83, 86, 86, 86, 97, 100, 100, 100, 123, 123, 129, 129, 129, 129, 129, 129, 136, 136, 136, 159, 159, 162, 162, 165, 165, 165, 172, 172, 172, 173, 173, 173, 180, 180, 180, "…", 384, 394, 400, 400, 400, 417, 417, 417, 442, 442, 442], "ζ = 1/4*": [38, 38, 63, 79, 79, 79, 88, 88, 98, 98, 103, 103, 104, 120, 120, 126, 128, 128, 129, 130, 130, 135, 135, 137, "…", 400, 416, 416, 418, 438, 440, 440], "ζ = 1/2": [64, 64, 68, 68, 72, 81, 89, 89, 101, 107, 107, 108, 120, 120, 123, 126, 129, 129, 129, 131, 131, 135, 135, "…", 400, 414, 414, 424, 429, 438, 438]}}, "density_of_states": {"bin_width_cm-1": 25, "percent_of_modes": [0, 0, 2, 4, 5, 6, 9, 9, 8, 12, 10, 8, 9, 4, 5, 5, 2, 2]}, "mean_frequency_cm-1": 241, "mean_frequency_by_element_cm-1": {"Er": 85, "V": 265, "Al": 247}, "debye_temperature_of_the_mean_frequency_K": 463, "widest_gap_cm-1": 14, "branch_groups": [{"branches": 132, "range_cm-1": [0, 400], "kinetic_energy_percent": {"Al": 87}}, {"branches": 6, "range_cm-1": [414, 442], "kinetic_energy_percent": {"Al": 83, "V": 17}}], "zero_point_energy_meV_per_atom": 44.8, "vibrational_free_energy_meV_per_atom": {"50 K": 45, "100 K": 43, "200 K": 31, "298 K": 10, "600 K": -96, "1000 K": -295}, "vibrational_entropy_J_per_K_mol_atoms": {"50 K": 1.3, "100 K": 6.0, "200 K": 16.6, "298 K": 24.9, "600 K": 41.2, "1000 K": 53.7}, "isochoric_heat_capacity_J_per_K_mol_atoms": {"50 K": 3.3, "100 K": 10.9, "200 K": 19.2, "298 K": 22.0, "600 K": 24.2, "1000 K": 24.7}, "isochoric_specific_heat_at_298_K_J_per_g_K": 0.627, "mean_on_site_force_constant_N_per_m": {"Er": 83, "V": 231, "Al": 109}, "rms_displacement_along_one_axis_at_298_K_Å": {"Er": 0.088, "V": 0.061, "Al": 0.089}, "rms_displacement_along_one_axis_at_0_K_Å": {"Er": 0.036, "V": 0.038, "Al": 0.055}}, "structure": {"origin_choice": 2, "cell": {"a": 14.377}, "sites": [["Er", "8a", 0.125, 0.125, 0.125], ["V", "16d", 0.5, 0.5, 0.5], ["Al", "16c", 0, 0, 0], ["Al", "48f", 0.4867, 0.125, 0.125], ["Al", "96g", 0.059, 0.059, 0.3253]], "relaxed_in": "r²SCAN", "starting_structure": "a measured one from the Crystallography Open Database"}, "ground_state": {"method": "r²SCAN", "program": "our DFT code", "energy_above_hull_meV_per_atom": 0, "magnetic_order_without_4f_moments": "none"}, "notes_on_the_results": {"notes": ["The zone's boundary is listed only where a wave doubles the cell. The softest mode there has 79% of its kinetic energy on Er and 20% on Al, and moves the atoms mostly across the wavevector. Er moves furthest."]}, "run_times": {"this_property": ["Our DFT code, r²SCAN single point, 37 runs: from 53 s (46 atoms, 128 k-points) to 9.1 min (92 atoms, 64 k-points) on 16 vCPUs, summing to 3.2 h.", "phonopy, phonon spectrum and thermal properties from given force constants (46 atoms): 2 s on 4 vCPUs (AMD EPYC).", "phonopy, phonon density of states from given force constants (46 atoms): 1 s on 4 vCPUs (AMD EPYC).", "phonopy, phonon dispersion from given force constants (46 atoms): 1 s on 4 vCPUs (AMD EPYC).", "Together these used 52 vCPU-hours."]}}